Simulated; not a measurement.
{"formula": "AgAlS2", "space_group": "I-42d", "property": "each d shell's own U and V, and the gap and moments with them", "method": {"name": "linear response for U and V, starting from the crystal as relaxed in r²SCAN", "program": "dft", "settings": {"element": "Ag"}, "run_in": "PBEsol+U+V", "as_run": ["Linear response in the DFT code, in PBEsol, gives this crystal no U. Ag has a full d shell, with every orbital at least 98% filled, and a full shell barely responds to a shift of its levels, so that a U from it would mean nothing."], "in_general": "U, the repulsion within a d shell, and V, that with the ligands' p shells, come from their occupations' response to shifted levels, self-consistently in PBEsol, on the ground state's structure and magnetic order. A U belongs to its functional and orbitals, here the 2+ ions'. Gaps missed measured ones by 0.7 eV on average. A 3d oxide's valence top can be falsely O p, as in LiCoO₂. The DFT code calculates the states, their responses and each U and V. Our own scripts take means, gaps and orbitals' shares from its outputs, and the middle of any V that it gives only as a range."}, "structure": {"cell": {"a": 5.732, "c": 10.34}, "sites": [["Ag", "4a", 0, 0, 0], ["Al", "4b", 0, 0, 0.5], ["S", "8d", 0.2953, 0.25, 0.125]], "relaxed_in": "r²SCAN", "starting_structure": "a measured one from the Crystallography Open Database"}, "values": {"mean_U_by_linear_response_in_eV": null, "mean_V_to_the_ligands_by_linear_response_in_eV": null, "band_gap_by_PBEsol+U+V_in_eV": null, "largest_moment_of_an_atom_by_PBEsol+U+V_in_μB": null, "d_share_of_the_valence-band_top_by_PBEsol+U+V_in_%": null}, "notes_on_the_results": {"notes": ["Linear response in the DFT code, in PBEsol, gives this crystal no U. Ag has a full d shell, with every orbital at least 98% filled, and a full shell barely responds to a shift of its levels, so that a U from it would mean nothing."]}, "run_times": {"this_calculation": ["PBEsol+U+V ground state (8 atoms, 2×2×2 k-mesh): 2 s on 4 vCPUs (Intel Xeon)."]}}